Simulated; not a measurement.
{"formula": "Ag2BeSiSe4", "space_group": "I-4", "property": "surface energy and band edges", "of": {"face": "(1 0 3)", "terminations": ["Se, with Si at 0.56 Å beneath it as cut", "Ag, with Se at 0.34 Å beneath it as cut"]}, "method": {"name": "r²SCAN on a slab", "program": "dft"}, "notes": ["The cut breaks 5.0 Ag–Se (2.65 to 2.67 Å), 3.3 Be–Se (2.24 Å) and 1.7 Si–Se (2.29 Å) bonds per nm², for the two new faces together.", "The slab's two sides differ, so its energy and stress are their means, and any pair of numbers is in the order of the terminations.", "The slab is bare and stoichiometric. A learned potential (PET-OMat) chose its cut.", "The remaining notes are on the crystal's structure and ground state.", "r²SCAN puts Cu's and Ag's filled d levels too high, so such a compound's gap is typically 0.6 to 1.1 eV too narrow, and can close."], "caution": "Some of these results are doubtful; see the notes after them.", "values": {"mean_surface_energy_J_per_m2": null, "ionisation_energy_eV": null, "electron_affinity_eV": null}, "structure": {"cell": {"a": 5.907, "c": 10.243}, "sites": [["Ag", "2a", 0, 0, 0], ["Ag", "2c", 0, 0.5, 0.25], ["Be", "2b", 0, 0, 0.5], ["Si", "2d", 0, 0.5, 0.75], ["Se", "8g", 0.1946, 0.2484, 0.6219]], "relaxed_in": "r²SCAN", "starting_structure": "a calculated one from the Alexandria database", "slab": {"atoms": 48, "thickness_A": 17.7, "surface_cell": {"a": 5.91, "b": 10.65, "gamma": 106.1}}}, "ground_state": {"method": "r²SCAN", "program": "dft", "energy_above_hull_meV_per_atom": 17, "magnetic_order": "none"}, "notes_on_the_results": {"notes": ["As cut, the slab has an electric field inside, from a polar cut or from charge that passes between its sides, and it wasn't relaxed. Another termination of this face needn't have one. Such a field tilts a slab's levels, and makes its energy depend on its thickness. So its figures are unreliable, and none is given as a value."], "on_the_method": {"known_error": "None applies, since it gives no value."}}, "run_times": {"this_property": ["The learned potential PET-OMat, first guess at the structure, which DFT may not use (8 atoms): 16 s on 4 vCPUs (AMD EPYC).", "The learned potential PET-OMat, screening and relaxations of candidate slabs, 4 runs (at most 128 atoms): from 64 s (1 face) to 10 min (14 faces) on 16 vCPUs (AMD EPYC), summing to 15 min.", "r²SCAN single point, 24 runs: from 27 s (48 atoms, 6 k-points, cell with vacuum) to 5.7 min (96 atoms, 30 k-points, cell with vacuum) on 16 vCPUs (AMD EPYC), summing to 39 min.", "r²SCAN single point, 7 runs: from 16 s (8 atoms, 96 k-points) to 29 s (16 atoms, 36 k-points) on 4 vCPUs (AMD EPYC), summing to 2.5 min.", "r²SCAN relaxation in a fixed cell, 4 runs (cell with vacuum): from 67 s (48 atoms, 6 k-points, 7 steps) to 2.0 min (80 atoms, 4 k-points, 9 steps) on 16 vCPUs (AMD EPYC), summing to 6.3 min.", "r²SCAN single point with band energies, 2 runs (cell with vacuum): 3.3 min (80 atoms, 6 k-points, bands at 14 k-points) and 4.3 min (64 atoms, 8 k-points, bands at 22 k-points) on 16 vCPUs (AMD EPYC).", "r²SCAN single point with band energies (8 atoms, 4×4×4 k-mesh, bands at 1 k-point): 10 s on 4 vCPUs (AMD EPYC).", "HSE06 single point with band energies (8 atoms, 4×4×4 k-mesh, bands at 2 k-points): 20 s on 16 vCPUs (AMD EPYC).", "HSE06 single point, 2 runs (48 atoms, cell with vacuum): 59 min (4 k-points) and 65 min (6 k-points) on 16 vCPUs (AMD EPYC).", "Together these used 51 vCPU-hours.", "These runs were for 7 cuts of its faces together."]}}